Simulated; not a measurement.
{"formula": "Na2CaOsO6", "space_group": "P2_1/c", "property": "spin–orbit splittings at the band edges", "method": {"name": "r²SCAN with spin–orbit coupling", "program": "dft", "known_error": "In our tests on 11 semiconductors with no atom heavier than tellurium, r²SCAN's split-off energies were typically 5% under the measured ones (in Carrier and Wei, arXiv:cond-mat/0403409), while its gaps are usually too narrow, and its spin splittings have had only one test against measurement (Sakano et al., arXiv:1205.3005)."}, "notes": ["The bands, and so the gap, were made self-consistent with spin–orbit coupling, with no atom moved.", "The crystal has an inversion, which with time reversal keeps every level twofold, so no band's spins are split.", "Coordinates of k are in the reciprocal axes of the conventional cell.", "The remaining notes are on the crystal's structure and ground state.", "The gap in r²SCAN is typically 20 to 30% too narrow, by our tests."], "structure": {"cell": {"a": 5.529, "b": 5.732, "c": 9.661, "beta": 124.62}, "sites": [["Na", "4e", 0.2608, 0.0509, 0.7473], ["Ca", "2a", 0, 0, 0], ["Os", "2d", 0.5, 0, 0.5], ["O", "4e", 0.1801, 0.0388, 0.2804], ["O", "4e", 0.2744, 0.6746, 0.0463], ["O", "4e", 0.3945, 0.2322, 0.0603]], "relaxed_in": "r²SCAN", "starting_structure": "a calculated one from the Alexandria database"}, "values": {"r²SCAN_gap_without_the_coupling_eV": 1.34, "r²SCAN_gap_with_the_coupling_eV": 1.27, "valence_top_at": "zone-boundary point k = (0.5, 0, 0)", "conduction_bottom_at": "Γ", "valence_spin_splitting_meV": 0, "valence_spin_splitting_coefficient_α_eV_Å": 0, "conduction_spin_splitting_meV": 0, "conduction_spin_splitting_coefficient_α_eV_Å": 0}, "ground_state": {"method": "r²SCAN", "program": "dft", "energy_above_hull_meV_per_atom": 0, "magnetic_order": "none"}, "notes_on_the_results": {"notes": ["Without the coupling, neither edge is a threefold level that lies clear of the other bands, so no split-off energy is given."]}, "run_times": {"this_property": ["r²SCAN+SOC single point with band energies (20 atoms, 36 k-points, with a search for the band edges over many further k-points): 14 s on 16 vCPUs (Intel Xeon)."]}}